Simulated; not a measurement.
{"formula": "CaZn(CO3)2", "space_group": "R-3", "property": "point defect", "of": {"defect": "La on Ca's site"}, "method": {"name": "DD-RSH-CAM supercell at one k-point, with the atoms held where r²SCAN left them after a search in PBEsol, and corrected for its size", "program": "VASP 6.6.1, with our DFT code for the band gap and the permittivities, and pydefect 0.10.1 for the correction", "known_error": "Seventeen donors' levels were 0.19 eV from measured ones on average, but the six deeper than 0.1 eV were 0.4 off and the worst 1.7."}, "notes": ["Charges from +1 to −1 were calculated, in a supercell of 80 atoms whose images lie 9.6 Å apart. There, at one mean-value k-point, away from Γ, VASP relaxed ten defect structures with PBEsol, and then, with r²SCAN, the best at each charge that the defect held. A relaxation stops, often at its first step in the second functional, once it is predicted to gain under 4 meV more in the first or 8 meV in the second, and that gain is counted. One that runs out of steps may have up to 50 meV left. The size correction (after Kumagai and Oba) uses a static permittivity of 8.0 to 9.9 by axis.", "VASP then ran DD-RSH-CAM on three of the defect's structures and on the perfect cell, with the atoms held. Those are the states that were stable in r²SCAN or might become so, with any other spin that lay lowest in PBEsol but that neither of the two could hold, and the hybrid hasn't tested any other charge. The valence-band top is the perfect cell's highest level, moved by r²SCAN's step from its k-point to the true top, and the gap of 9.0 eV is DD-RSH-CAM's by our DFT code. DD-RSH-CAM's share of exact exchange falls from 100% at short range to 34% at long range, which is the inverse of the crystal's electronic permittivity, and is half way between at 0.3 Å.", "Where La has a partly filled d or f shell, its levels are less sure, since its structures and spins come from semilocal functionals, and a hybrid too can misplace such a shell.", "This La has its usual valence at a charge of +1, so at −1 the last electrons may be trapped on the host's atoms beside it. Only the nearest neighbours are listed, so longer bonds may be left out.", "In our tests on nine oxides of Zn, Cd or main-group metals, DD-RSH-CAM's gap was always wider than the measured one, by 0.7 eV on average. So this gap may be too wide, and levels may lie nearer one edge or both than is given.", "The remaining notes are on the crystal's structure and ground state.", "The gap in r²SCAN is typically 20 to 30% too narrow, by our tests."], "caution": "Some of these results are doubtful; see the notes after them.", "structure": {"cell": {"a": 4.812, "c": 16.017}, "sites": [["Ca", "3a", 0, 0, 0], ["Zn", "3b", 0, 0, 0.5], ["C", "6c", 0, 0, 0.2423], ["O", "18f", 0.0275, 0.2799, 0.2436]], "relaxed_in": "r²SCAN", "starting_structure": "a calculated one from the Materials Project"}, "values": {"host_band_gap_eV": 8.97, "stable_charges": [1, -1], "transition_levels": [{"charges": "+1/-1", "above_valence_band_eV": 7.25, "below_conduction_band_eV": 1.72}]}, "ground_state": {"method": "r²SCAN", "program": "our DFT code", "energy_above_hull_meV_per_atom": 1, "magnetic_order": "none"}, "notes_on_the_results": {"notes": ["As the Fermi level rises through the gap, the defect's charge goes from +1 to −1. (+1/−1) lies 7.25 eV above the valence-band top and 1.72 eV below the conduction-band bottom. It takes more than one electron at once (negative U), and there the charge 0 lies 0.14 eV higher.", "Counting from the valence-band top, the study from r²SCAN's energies, in HSE06's gap of 6.2 eV, has (+1/−1) at 5.06 eV. That puts (+1/−1) 1.12 eV below HSE06's conduction-band bottom.", "At a charge of +1, it has 6 O at 2.44 Å, where Ca had 6 O at 2.36 Å. At a charge of −1, it has 1 C at 2.42 Å and 9 O at 2.48 to 2.91 Å, where Ca had 6 O at 2.36 Å, and lies 0.6 Å off the site, and one O atom has moved 0.8 Å away from the defect's site.", "At a charge of −1, DD-RSH-CAM leaves a force of 1.1 eV/Å, net of any in the perfect cell, on an atom, so that state might gain up to some tenths of an eV by relaxing."]}, "run_times": {"this_property": ["Our DFT code, r²SCAN DFPT permittivity and Born charges with their ground state (10 atoms, 98 k-points, further k-points of its own for the field's response): 5 s on 16 vCPUs (AMD EPYC).", "Our DFT code, RPA@r²SCAN dielectric matrix at one q-point with its ground state (10 atoms, 4 k-points, 961 empty bands, 150 eV screening cutoff): 5 s on 16 vCPUs (AMD EPYC).", "Our DFT code, DD-RSH-CAM single point (10 atoms, 4×4×4 k-mesh): 17 s on 16 vCPUs (AMD EPYC).", "Our DFT code, DD-RSH-CAM's screened stand-in single point with band energies (10 atoms, 4×4×4 k-mesh, bands at 2 k-points): 22 s on 16 vCPUs (AMD EPYC).", "Our DFT code, r²SCAN single point (10 atoms, 98 k-points): 5 s on 4 vCPUs (AMD EPYC).", "Our DFT code, HSE06 single point with band energies (10 atoms, 4×4×4 k-mesh, bands at 2 k-points): 18 s on 16 vCPUs (AMD EPYC).", "Our DFT code, r²SCAN single point with band energies (10 atoms, 196 k-points, bands at 4 k-points): 7 s on 4 vCPUs (AMD EPYC).", "Our DFT code, r²SCAN DFPT Γ-point phonons, permittivity and Born charges with their ground state (10 atoms, 98 k-points, further k-points of its own for the field's response): 14 s on 16 vCPUs (AMD EPYC).", "pydefect, finite-size charge corrections, 11 runs: 2 s each on 4 vCPUs (AMD EPYC), summing to 22 s.", "Its runs, timed or not, include those on the perfect crystal, and the semilocal search for the defect's structures."]}}